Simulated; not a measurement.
{"formula": "Ba2SrPd4Bi3", "space_group": "P-4m2", "property": "relaxed structure and formation energy", "method": {"name": "r²SCAN+rVV10", "program": "dft"}, "notes": ["A learned potential took the relaxation's first steps, and DFT finished it. No distortion of lower symmetry was looked for, except any that an order of spins or orbitals brings, so the crystal may be unstable against one.", "The values with spin–orbit coupling rest on a further run, with no atom moved. All the others leave it out. In our tests on four compounds of Pb, formation energies lay 0.12 eV per atom below measured enthalpies on average without the coupling, and 0.03 below with it.", "The hull is built from a list of measured and predicted phases of these elements, in the same method. Most of those were relaxed by a learned potential and then loosely by DFT, which in a few left the potential's cell as it was.", "In our tests the cohesive energies of 22 transition metals missed by 0.4 eV per atom on average, and a compound carries its elements' errors in proportion.", "Without spin–orbit coupling, which lowers free atoms of Tl, Pb, Bi and Po, the cohesive energy is too high.", "The states at the Fermi level are averaged over about 0.1 eV.", "A label such as Pd1 counts that element's sites, in the structure's order.", "Our list of phases has no other structure of this formula, so none was compared."], "values": {"formation_energy_eV_per_atom": -0.739, "energy_above_hull_meV_per_atom": 40, "cohesive_energy_eV_per_atom": 3.92, "band_gap_eV": 0.0, "states_at_fermi_level_per_eV_per_atom": 0.46, "unenhanced_sommerfeld_coefficient_mJ_per_K2_per_mol_of_atoms": 1.08, "density_g_per_cm3": 8.73, "volume_Å3_per_atom": 26.9, "magnetic_order": "none", "formation_energy_with_spin_orbit_eV_per_atom": -0.708, "band_gap_with_spin_orbit_eV": 0.0, "states_at_fermi_level_with_spin_orbit_per_eV_per_atom": 0.48, "dimensions_of_bonding": 3, "is_polar": false, "nearest_neighbours_Å": {"Pd–Bi": 2.71, "Sr–Pd": 2.92, "Ba–Pd": 3.53}, "neighbours": {"Ba": "8 Pd (4 at 3.53 and 4 at 3.75 Å), 7 Bi (4 at 3.65, 1 at 3.91 and 2 at 3.96 Å) and 2 Sr at 3.96 Å", "Sr": "4 Pd at 2.92 Å, 4 Bi at 3.44 Å and 4 Ba at 3.96 Å [distorted cuboctahedron]", "Pd1 and Pd2": "4 Bi at 2.78 Å, 4 Pd at 3.44 Å and 4 Ba at 3.53 Å", "Pd3": "3 Bi (1 at 2.71 and 2 at 2.92 Å), 2 Sr at 2.92 Å and 4 Ba at 3.75 Å", "Bi1": "4 Pd at 2.92 Å, 4 Sr at 3.44 Å and 4 Ba at 3.96 Å [distorted cuboctahedron]", "Bi2": "5 Pd (1 at 2.71 and 4 at 2.78 Å) and 4 Ba at 3.65 Å [1 more Ba at 3.91 Å]"}, "lowest_mixture_of_other_formulas": [{"formula": "BaPdBi", "space_group": "P-6m2", "share_of_atoms": 0.45, "formation_energy_eV_per_atom": -0.845, "structure_is_by_analogy": true}, {"formula": "BaPd2Bi2", "space_group": "P2_1/m", "share_of_atoms": 0.25, "formation_energy_eV_per_atom": -0.706, "structure_is_from": "the Materials Project"}, {"formula": "SrPd2", "space_group": "Fd-3m", "share_of_atoms": 0.15, "formation_energy_eV_per_atom": -0.652, "structure_is_from": "the Materials Project"}, {"formula": "SrPdBi", "space_group": "Pnma", "share_of_atoms": 0.15, "formation_energy_eV_per_atom": -0.833, "structure_is_by_analogy": true}], "energy_above_that_mixture_meV_per_atom": 40}, "structure": {"cell": {"a": 4.864, "c": 11.368}, "sites": [["Ba", "2g", 0, 0.5, 0.2748], ["Sr", "1a", 0, 0, 0], ["Pd", "1c", 0.5, 0.5, 0.5], ["Pd", "1d", 0, 0, 0.5], ["Pd", "2g", 0, 0.5, 0.8574], ["Bi", "1b", 0.5, 0.5, 0], ["Bi", "2g", 0, 0.5, 0.6188]], "relaxed_in": "r²SCAN+rVV10", "before_relaxation": {"source": "a calculated one from the Alexandria database", "space_group": "P-4m2", "cell": {"a": 4.946, "c": 11.541}, "sites": [["Ba", "2g", 0, 0.5, 0.276], ["Sr", "1a", 0, 0, 0], ["Pd", "1c", 0.5, 0.5, 0.5], ["Pd", "1d", 0, 0, 0.5], ["Pd", "2g", 0, 0.5, 0.8561], ["Bi", "1b", 0.5, 0.5, 0], ["Bi", "2g", 0, 0.5, 0.6178]]}}, "notes_on_the_results": {"notes": ["The formation energy is relative to bcc Ba, fcc Sr (ferromagnetic in r²SCAN+rVV10, unlike the real metal; the moments lower that metal by about 8 meV per Sr atom), fcc Pd (ferromagnetic in r²SCAN+rVV10, unlike the real metal; the moments lower that metal by about 10 meV per Pd atom) and rhombohedral Bi.", "No lower state came from starting with parallel or opposed spins."], "on_the_method": {"known_error": "On compounds with a large volume per atom in our tests, it missed measured formation enthalpies by 0.06 eV per atom and volumes by 1.7% on average. Its competing phases and elements may have used any of our builds. Put on one zero, their energies agreed within 0.13 meV per atom in nine of ten, but about one magnetic run in fifty ended in another state."}}, "run_times": {"relaxation_and_ground_state": ["The learned potential PET-MAD, first guess at the structure, which DFT may not use (10 atoms): 24 s on 4 vCPUs (AMD EPYC).", "r²SCAN+rVV10 single point, 9 runs (10 atoms): from 13 s (147 k-points, light settings) to 29 s (294 k-points) on 4 vCPUs (AMD EPYC), summing to 2.9 min.", "r²SCAN+rVV10 single point, 2 runs (20 atoms, spin-polarised, light settings): 19 s (64 k-points) and 24 s (75 k-points) on 16 vCPUs (AMD EPYC).", "r²SCAN+rVV10 relaxation (10 atoms, 144 k-points, 5 steps): 15 s on 16 vCPUs (AMD EPYC).", "r²SCAN+rVV10 single point with band energies (10 atoms, 192 k-points, bands at 104 k-points): 20 s on 16 vCPUs (AMD EPYC).", "r²SCAN+rVV10 single point with density of states (10 atoms, 72 k-points, 576-point k-mesh for the density of states): 14 s on 16 vCPUs (AMD EPYC).", "r²SCAN+rVV10+SOC single point with density of states (10 atoms, 72 k-points, 576-point k-mesh for the density of states): 42 s on 16 vCPUs (AMD EPYC).", "Together these used 49 vCPU-minutes."]}}